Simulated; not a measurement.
{"formula": "LuCu6O8", "space_group": "Fm-3m", "property": "Bader charges", "method": {"name": "r²SCAN, with Bader's analysis of the density", "program": "our DFT code", "known_error": "In our tests on over 100 crystals, our DFT code's and VASP's mean charges of an element differed by 0.01 e in the median, and by about 0.3 e at most, in perchlorates, where our DFT code's match a calculation with all the electrons."}, "notes": ["A Bader charge is not an oxidation state: in a salt it's usually smaller, and in an alloy it also counts how the atoms share the space.", "Our own script averages the atoms' charges, and gives any maximum of the density on a bond between two like atoms of a non-metal or metalloid to those atoms.", "Electrons between the atoms, as in an electride, count as an atom's unless the density has a maximum there.", "The remaining notes are on the crystal's structure and ground state.", "Without a U, r²SCAN can turn an insulating oxide or halide with moments into a metal.", "r²SCAN can give a metal moments that are too large, or that the real one lacks, and can choose the wrong order."], "caution": "The crystal's structure or ground state is in some doubt; see the notes after the results.", "structure": {"cell": {"a": 9.185}, "sites": [["Lu", "4a", 0, 0, 0], ["Cu", "24d", 0, 0.25, 0.25], ["O", "32f", 0.1432, 0.1432, 0.1432]], "relaxed_in": "r²SCAN", "starting_structure": "a calculated one, made by putting other elements into a structure from the Materials Project or the Crystallography Open Database and relaxing it with the learned potential PET-OMat"}, "values": {"mean_charges_e": {"Lu": 2.24, "Cu": 1.12, "O": -1.12}, "mean_basin_volumes_Å3": {"Lu": 10.9, "Cu": 14.0, "O": 11.8}}, "ground_state": {"method": "r²SCAN", "program": "our DFT code", "energy_above_hull_meV_per_atom": 44, "magnetic_order": "ferrimagnetic"}, "notes_on_the_results": {"notes": ["The basins leave out 2% of the cell, where the density is under 0.001 electrons per bohr³.", "The remaining notes are on the crystal's structure and ground state.", "In its magnetic order, a distortion strains the crystal by up to 0.4% and shifts atoms by up to 0.02 Å, which is averaged out in the structure that is given."]}, "run_times": {"this_property": ["Our DFT code, r²SCAN single point with Bader charges (15 atoms, 8×8×8 k-mesh, spin-polarised): 31 s on 16 vCPUs (AMD EPYC)."]}}